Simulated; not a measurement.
{"formula": "BaFe2Ga9", "space_group": "P6/mmm", "property": "Bader charges", "method": {"name": "r²SCAN, with Bader's analysis of the density", "program": "our DFT code", "known_error": "In our tests on over 100 crystals, our DFT code's and VASP's mean charges of an element differed by 0.01 e in the median, and by about 0.3 e at most, in perchlorates, where our DFT code's match a calculation with all the electrons."}, "notes": ["Sites are numbered by element in the order of the structure's list, and are given only where an element's atoms differ by 0.05 e or more.", "A Bader charge is not an oxidation state: in a salt it's usually smaller, and in an alloy it also counts how the atoms share the space.", "Our own script averages the atoms' charges, and gives any maximum of the density on a bond between two like atoms of a non-metal or metalloid to those atoms.", "Electrons between the atoms, as in an electride, count as an atom's unless the density has a maximum there.", "The remaining notes are on the crystal's structure and ground state.", "r²SCAN puts the magnetic metals Cr, Fe and Co too low in energy beside many of their compounds, so one that has been made can seem unstable, most of all where that element is among its competing phases.", "r²SCAN can give a metal moments that are too large, or that the real one lacks, and can choose the wrong order."], "caution": "The crystal's structure or ground state is in some doubt; see the notes after the results.", "values": {"mean_charges_e": {"Ba": 1.24, "Fe": -0.4, "Ga": -0.05}, "charges_of_unlike_sites_e": {"Ga1": 0.07, "Ga2": -0.11}, "mean_basin_volumes_Å3": {"Ba": 26.3, "Fe": 13.3, "Ga": 17.8}}, "structure": {"cell": {"a": 8.011, "c": 3.833}, "sites": [["Ba", "1a", 0, 0, 0], ["Fe", "2c", "1/3", "2/3", 0], ["Ga", "3f", 0.5, 0, 0], ["Ga", "6m", 0.2089, 0.4178, 0.5]], "relaxed_in": "r²SCAN", "starting_structure": "a calculated one, made by putting other elements into a structure from the Materials Project or the Crystallography Open Database and relaxing it with the learned potential PET-OMat"}, "ground_state": {"method": "r²SCAN", "program": "our DFT code", "energy_above_hull_meV_per_atom": 48, "magnetic_order": "antiferromagnetic"}, "notes_on_the_results": {"notes": ["The remaining notes are on the crystal's structure and ground state.", "Against the structure on which the magnetic orders were first compared, the lowest one's relaxation strains the crystal by up to 3.2% and shifts atoms by up to 0.05 Å."]}, "run_times": {"this_property": ["Our DFT code, r²SCAN single point with Bader charges (12 atoms, 468 k-points, spin-polarised): 58 s on 16 vCPUs (AMD EPYC)."]}}